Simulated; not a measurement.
{"formula": "K2AgGa3F12", "space_group": "R-3m", "property": "band gap", "method": {"name": "HSE06, without phonons or spin–orbit coupling, but for the values that name the coupling", "program": "dft"}, "notes": ["The change that spin–orbit coupling makes to the gap is from HSE06 made self-consistent with it."], "structure": {"cell": {"a": 7.3, "c": 16.916}, "sites": [["K", "6c", 0, 0, 0.3798], ["Ag", "3a", 0, 0, 0], ["Ga", "9d", 0.5, 0, 0.5], ["F", "18h", 0.129, 0.871, 0.1553], ["F", "18h", 0.1504, 0.8496, 0.726]], "relaxed_in": "r²SCAN", "starting_structure": "a calculated one from the Alexandria database"}, "values": {"band_gap_eV": 4.99, "gap_type": "direct", "valence_top_at": "Γ", "conduction_bottom_at": "Γ", "least_direct_gap_eV": 4.99, "band_gap_with_spin_orbit_eV": 4.84, "least_direct_gap_with_spin_orbit_eV": 4.84}, "ground_state": {"method": "r²SCAN", "program": "dft", "energy_above_hull_meV_per_atom": 18, "band_gap_eV": 3.47, "magnetic_order": "none"}, "notes_on_the_results": {"on_the_method": {"known_error": "In our tests on ten ionic halides to which it gave 4 to 6 eV, HSE06 was 1.1 to 2.6 eV narrower than the measured band gap."}}, "run_times": {"this_property": ["HSE06 single point with band energies (18 atoms, 3×3×3 k-mesh, bands at 3 k-points): 19 s on 16 vCPUs (AMD EPYC).", "r²SCAN+SOC single point with band energies (18 atoms, 3×3×3 k-mesh, with a search for the band edges over many further k-points): 10 s on 16 vCPUs (Intel Xeon).", "HSE06+SOC single point (18 atoms, 3×3×3 k-mesh): 1.7 min on 16 vCPUs (Intel Xeon).", "Together these used 35 vCPU-minutes."]}}